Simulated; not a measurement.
{"formula": "Mn2GaCrO6", "space_group": "P1", "property": "electric field gradients and quadrupole couplings", "method": {"name": "r²SCAN+U (U = 1.7 eV on Mn and 1 eV on Cr)", "program": "dft", "known_error": "In our tests on 74 crystals, none a known magnet or with a U, 83 quadrupole couplings lay typically 10% from the measured ones, but small ones can be far off, and in four salts with nearly degenerate d orbitals Fe's Mössbauer splittings were mostly 1.6 to 3 times too large."}, "notes": ["The gradients are for atoms at rest. Vzz is the tensor's principal value of largest size. A coupling is the size of eQVzz/h, for the isotope's tabulated quadrupole moment Q (Stone, IAEA, INDC(NDS)-0833, 2021). A site's number counts its element's sites in the structure's order.", "The gradients are those of the magnetic state, whose order, uneven filling of the orbitals or slight distortion can give a site a gradient or an asymmetry that the structure's symmetry forbids. Where it makes a site's atoms differ, the largest is given. An NQR line leaves out the hyperfine field of that order, which would split it.", "The remaining notes are on the crystal's structure and ground state.", "In our tests on oxides, the gap in r²SCAN with a U missed measured ones by 0.5 eV on average, and was about as often too wide as too narrow.", "r²SCAN+U can choose the wrong magnetic order, or give one to a crystal that really has none."], "caution": "Some of these results are doubtful; see the notes after them.", "structure": {"cell": {"a": 4.979, "b": 5.032, "c": 5.335, "alpha": 64.53, "beta": 62.24, "gamma": 61.12}, "sites": [["Mn", "1a", 0, 0, 0], ["Mn", "1a", 0.4931, 0.5001, 0.5108], ["Ga", "1a", 0.1933, 0.2104, 0.3911], ["Cr", "1a", 0.693, 0.7009, 0.9131], ["O", "1a", 0.097, 0.4226, 0.6952], ["O", "1a", 0.28, 0.9275, 0.1903], ["O", "1a", 0.4078, 0.8046, 0.6984], ["O", "1a", 0.5839, 0.308, 0.2033], ["O", "1a", 0.8065, 0.0842, 0.7201], ["O", "1a", 0.8879, 0.5874, 0.2214]], "relaxed_in": "r²SCAN+U (U = 1.7 eV on Mn and 1 eV on Cr)", "starting_structure": "a calculated one from the Alexandria database"}, "values": {"sites": {"Mn1": {"Vzz_1e21_V_per_m2": 4.08, "asymmetry": 0.72, "isotope": "55Mn", "quadrupole_coupling_size_MHz": 32.6, "highest_NQR_line_MHz": 9.03}, "Mn2": {"Vzz_1e21_V_per_m2": -3.01, "asymmetry": 0.72, "isotope": "55Mn", "quadrupole_coupling_size_MHz": 24.0, "highest_NQR_line_MHz": 6.66}, "Ga": {"Vzz_1e21_V_per_m2": 2.9, "asymmetry": 0.71, "Vzz_axis": "at 80° to its shortest bond (to O)", "isotope": "69Ga", "quadrupole_coupling_size_MHz": 12.0, "highest_NQR_line_MHz": 6.47}, "Cr": {"Vzz_1e21_V_per_m2": 1.04, "asymmetry": 0.96, "isotope": "53Cr", "quadrupole_coupling_size_MHz": 3.77, "highest_NQR_line_MHz": 2.16}, "O1": {"Vzz_1e21_V_per_m2": -6.13, "asymmetry": 0.39, "isotope": "17O", "quadrupole_coupling_size_MHz": 3.8, "highest_NQR_line_MHz": 1.11}, "O2": {"Vzz_1e21_V_per_m2": -6.95, "asymmetry": 0.46, "isotope": "17O", "quadrupole_coupling_size_MHz": 4.3, "highest_NQR_line_MHz": 1.24}, "O3": {"Vzz_1e21_V_per_m2": -4.12, "asymmetry": 0.48, "isotope": "17O", "quadrupole_coupling_size_MHz": 2.55, "highest_NQR_line_MHz": 0.735}, "O4": {"Vzz_1e21_V_per_m2": -4.27, "asymmetry": 0.49, "isotope": "17O", "quadrupole_coupling_size_MHz": 2.64, "highest_NQR_line_MHz": 0.759}, "O5": {"Vzz_1e21_V_per_m2": -6.1, "asymmetry": 0.32, "isotope": "17O", "quadrupole_coupling_size_MHz": 3.77, "highest_NQR_line_MHz": 1.11}, "O6": {"Vzz_1e21_V_per_m2": -6.14, "asymmetry": 0.3, "isotope": "17O", "quadrupole_coupling_size_MHz": 3.8, "highest_NQR_line_MHz": 1.12}}}, "ground_state": {"method": "r²SCAN+U", "program": "dft", "energy_above_hull_meV_per_atom": 60, "magnetic_order": "antiferromagnetic"}, "notes_on_the_results": {"notes": ["By Löwdin's projections, Ga's p orbital along the axis of Vzz holds 0.45 electrons, and the two across it 0.46 each on average. These counts move charge from anions to cations, so they compare only between sites with like neighbours, and to about 0.03 electron. In our tests an imbalance of under 0.2 electron followed the gradient poorly.", "Where the asymmetry is near 1, Vzz's sign and axis say little.", "The remaining notes are on the crystal's structure and ground state.", "In rougher runs, whose k-points may differ, another magnetic order lies only 2.8 meV per Mn or Cr atom above the one that is given, and has a gap in r²SCAN+U that is about 0.7 eV narrower.", "The electrons with a U may settle in several states, and this is the lowest that a search found in this cell."]}, "run_times": {"this_property": ["r²SCAN+U single point with electric field gradients (20 atoms, 192 k-points, spin-polarised): 95 s on 16 vCPUs (AMD EPYC).", "r²SCAN+U single point (20 atoms, 192 k-points, spin-polarised): 1.9 min on 16 vCPUs (AMD EPYC).", "Together these used 56 vCPU-minutes."]}}